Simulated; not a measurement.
{"formula": "CuCrSnS4", "space_group": "Imma", "property": "phonon spectrum", "method": {"name": "harmonic phonons by finite displacements in r²SCAN", "program": "The DFT code for the forces and phonopy 4.13 for the interpolation, with our own scripts for the force constants and sums", "known_error": "In our tests of r²SCAN on magnetic insulators, mostly with a U, the highest optical frequency at Γ, without any longitudinal shift, was typically 1% from the measured one and at worst 35% (17 crystals), and the entropy, which lacks the spins' part, up to 22% too low (4)."}, "notes": ["The force constants are from frozen waves at 5 distinct wavevectors, on a superlattice that is at least 14 Å across.", "The LO–TO splitting is from Born charges and ε∞ found by perturbation theory with PBEsol+U, on the crystal as relaxed in PBEsol+U, with a U of 2.8 eV on Cr, so the longitudinal modes and the highest frequency are less sure than the rest.", "The sums over the modes are given whether or not the crystal survives to each temperature, and leave out anharmonicity, thermal expansion and the spins' part.", "An instability between the calculated wavevectors could be missed, as could a weak one to a uniform strain.", "The Debye temperature is that of a Debye spectrum with the same mean frequency, and can lie far from the usual one, which rests on the sound waves.", "The dispersion's lines are in the reciprocal axes of the conventional cell, and run from Γ up to the wave that doubles the primitive cell. A point with * is interpolated, which is least sure for the lowest branches, and can make a real mode imaginary. At ζ = 0 the longitudinal modes have their shift for that direction.", "Wavevectors q are in the reciprocal axes of the conventional cell.", "The values leave out spin–orbit coupling.", "The remaining notes are on the crystal's structure and ground state.", "r²SCAN can choose the wrong magnetic order, or give one to a crystal that really has none."], "caution": "The crystal's structure or ground state is in some doubt; see the notes after the results.", "values": {"has_imaginary_modes": false, "highest_frequency_cm-1": 380, "optical_frequencies_at_gamma_cm-1": [76, 82, 93, 107, 110, 110, 111, 112, 116, 142, 173, 189, 196, 201, 224, 234, 235, 236, 248, 254, 258, 269, 276, 278, 278, 280, 292, 296, 302, 303, 310, 316, 318, 325, 350, 352, 353, 369, 370], "frequencies_at_zone_boundary_cm-1": {"q = (1/2, 0, 1/2)": [58, 63, 77, 90, 90, 97, 102, 103, 109, 115, 125, 158, 162, 169, 172, 183, 194, 210, 235, 242, 250, 253, 260, 263, 267, 273, 280, 291, 292, 292, 292, 294, 300, 316, 322, 326, 330, 333, 340, 351, 355, 380], "q = (0, 1/2, 1/2)": [60, 66, 72, 78, 100, 103, 110, 111, 112, 121, 130, 133, 148, 171, 177, 187, 194, 236, 239, 242, 248, 265, 266, 268, 270, 274, 282, 282, 286, 289, 292, 294, 294, 305, 314, 314, 322, 339, 342, 349, 366, 376], "q = (0, 0, 1)": [67, 75, 87, 87, 102, 103, 108, 112, 112, 127, 128, 137, 172, 173, 174, 176, 187, 235, 236, 239, 246, 263, 264, 266, 274, 277, 278, 282, 282, 291, 291, 295, 297, 307, 324, 324, 327, 337, 339, 345, 355, 364], "q = (1/2, 1/2, 0)": [77, 77, 83, 83, 102, 102, 112, 112, 125, 125, 131, 131, 164, 164, 173, 173, 201, 201, 242, 242, 252, 252, 272, 272, 275, 275, 283, 283, 289, 289, 291, 291, 306, 306, 319, 319, 338, 338, 349, 349, 355, 355]}, "dispersion_cm-1": {"(ζ, 0, 0)": {"ζ = 0": [0, 0, 0, 76, 82, 93, 107, 110, 110, 111, 112, 117, 142, 173, 189, 196, 202, 224, 234, 235, 236, 248, 254, 258, 269, 276, 278, 278, 282, 292, 302, 303, 310, 312, 316, 318, 325, 352, 353, 355, 369, 370], "ζ = 1/2*": [54, 70, 80, 92, 94, 98, 98, 102, 106, 118, 122, 149, 162, 169, 170, 182, 200, 212, 235, 245, 249, 253, 258, 259, 262, 277, 282, 289, 290, 292, 294, 295, 306, 310, 319, 331, 333, 333, 346, 348, 355, 373], "ζ = 1": [67, 75, 87, 87, 102, 103, 108, 112, 112, 127, 128, 137, 172, 173, 174, 176, 187, 235, 236, 239, 246, 263, 264, 266, 274, 277, 278, 282, 282, 291, 291, 295, 297, 307, 324, 324, 327, 337, 339, 345, 355, 364]}, "(0, ζ, 0)": {"ζ = 0": [0, 0, 0, 76, 83, 97, 107, 110, 110, 111, 111, 116, 142, 173, 196, 196, 201, 224, 234, 235, 236, 248, 254, 267, 269, 276, 278, 278, 280, 296, 302, 303, 307, 310, 316, 318, 325, 350, 353, 354, 369, 370], "ζ = 1/2*": [57, 69, 71, 92, 104, 106, 109, 112, 115, 122, 122, 127, 129, 178, 184, 186, 193, 236, 241, 243, 246, 255, 264, 266, 275, 282, 282, 283, 285, 286, 287, 292, 302, 304, 317, 317, 317, 334, 347, 353, 365, 370], "ζ = 1": [67, 75, 87, 87, 102, 103, 108, 112, 112, 127, 128, 137, 172, 173, 174, 176, 187, 235, 236, 239, 246, 263, 264, 266, 274, 277, 278, 282, 282, 291, 291, 295, 297, 307, 324, 324, 327, 337, 339, 345, 355, 364]}, "(0, 0, ζ)": {"ζ = 0": [0, 0, 0, 76, 82, 93, 107, 110, 110, 111, 111, 116, 144, 173, 189, 201, 201, 224, 234, 235, 236, 248, 258, 259, 269, 276, 278, 278, 280, 292, 296, 302, 303, 316, 317, 318, 325, 350, 352, 358, 369, 370], "ζ = 1/2*": [51, 53, 83, 83, 86, 98, 103, 106, 113, 116, 117, 125, 149, 174, 184, 195, 196, 228, 237, 243, 248, 249, 259, 259, 273, 275, 277, 279, 289, 292, 296, 296, 297, 310, 314, 322, 324, 345, 345, 350, 363, 373], "ζ = 1": [67, 75, 87, 87, 102, 103, 108, 112, 112, 127, 128, 137, 172, 173, 174, 176, 187, 235, 236, 239, 246, 263, 264, 266, 274, 277, 278, 282, 282, 291, 291, 295, 297, 307, 324, 324, 327, 337, 339, 345, 355, 364]}}, "density_of_states": {"bin_width_cm-1": 20, "percent_of_modes": [0, 0, 1, 5, 6, 11, 5, 3, 5, 5, 1, 4, 8, 9, 14, 7, 6, 7, 4]}, "mean_frequency_cm-1": 224, "mean_frequency_by_element_cm-1": {"Cu": 119, "Cr": 230, "Sn": 141, "S": 270}, "debye_temperature_of_the_mean_frequency_K": 430, "widest_gap_cm-1": 0, "zero_point_energy_meV_per_atom": 41.7, "vibrational_free_energy_meV_per_atom": {"50 K": 41, "100 K": 39, "200 K": 25, "298 K": 2, "600 K": -112, "1000 K": -321}, "vibrational_entropy_J_per_K_mol_atoms": {"50 K": 2.1, "100 K": 7.6, "200 K": 18.8, "298 K": 27.2, "600 K": 43.6, "1000 K": 56.2}, "isochoric_heat_capacity_J_per_K_mol_atoms": {"50 K": 4.6, "100 K": 11.9, "200 K": 19.8, "298 K": 22.3, "600 K": 24.3, "1000 K": 24.7}, "isochoric_specific_heat_at_298_K_J_per_g_K": 0.432, "mean_on_site_force_constant_N_per_m": {"Cu": 61, "Cr": 182, "Sn": 183, "S": 147}, "rms_displacement_along_one_axis_at_298_K_Å": {"Cu": 0.105, "Cr": 0.074, "Sn": 0.082, "S": 0.079}, "rms_displacement_along_one_axis_at_0_K_Å": {"Cu": 0.05, "Cr": 0.041, "Sn": 0.036, "S": 0.047}, "rms_displacement_by_axis_at_298_K_Å": {"Cu": {"a": 0.107, "b": 0.104, "c": 0.104}, "Cr": {"a": 0.073, "b": 0.076, "c": 0.074}, "Sn": {"a": 0.088, "b": 0.076, "c": 0.08}, "S": {"a": 0.079, "b": 0.08, "c": 0.079}}}, "structure": {"cell": {"a": 7.147, "b": 7.283, "c": 10.155}, "sites": [["Cu", "4e", 0, 0.25, 0.6331], ["Cr", "4c", 0.25, 0.25, 0.25], ["Sn", "4a", 0, 0, 0], ["S", "8h", 0, 0.0213, 0.25], ["S", "8i", 0.2487, 0.25, 0.4891]], "relaxed_in": "r²SCAN", "starting_structure": "a calculated one from the Materials Project"}, "ground_state": {"method": "r²SCAN", "program": "dft", "energy_above_hull_meV_per_atom": 0, "magnetic_order": "antiferromagnetic"}, "notes_on_the_results": {"notes": ["The optical frequencies at Γ are without the shift of the longitudinal modes, which takes none above the highest.", "The zone's boundary is listed only where a wave doubles the cell. The softest mode there has 66% of its kinetic energy on Sn and 23% on S, and moves the atoms mostly along b. Sn moves furthest.", "The spectrum has no gap wider than 6 cm⁻¹.", "The forces are those of its calculated antiferromagnetic order at 0 K.", "The remaining notes are on the crystal's structure and ground state.", "Without a U, the gap in r²SCAN of a compound with moments on an open d shell can be several times too narrow."]}, "run_times": {"this_property": ["r²SCAN single point, 65 runs (spin-polarised): from 30 s (28 atoms, 108 k-points) to 2.4 min (56 atoms, 54 k-points) on 16 vCPUs (AMD EPYC), summing to 1.7 h.", "PBEsol+U single point, 6 runs (28 atoms, 24 k-points, spin-polarised): 22 to 27 s each on 4 vCPUs (AMD EPYC), summing to 2.5 min.", "PBEsol+U single point, 2 runs (28 atoms, spin-polarised): 21 s (90 k-points) and 28 s (128 k-points) on 16 vCPUs (AMD EPYC).", "PBEsol+U search for the lowest filling of the orbitals (28 atoms, 4 k-points, spin-polarised, light settings): 11 s on 4 vCPUs (AMD EPYC).", "PBEsol+U relaxation (28 atoms, 36 k-points, spin-polarised, 5 steps): 19 s on 16 vCPUs (AMD EPYC).", "PBEsol+U single point with band energies, 2 runs (28 atoms, 90 k-points, spin-polarised): 28 s (bands at 5 k-points) and 50 s (bands at 70 k-points) on 16 vCPUs (AMD EPYC).", "PBEsol+U DFPT permittivity and Born charges with their ground state (28 atoms, 90 k-points, 224-point k-mesh for the density and further k-points of its own for the field's response, spin-polarised): 12 min on 32 vCPUs (Intel Xeon).", "phonopy, phonon spectrum and thermal properties from given force constants (14 atoms): 3 s on 4 vCPUs (AMD EPYC).", "phonopy, phonon density of states from given force constants (14 atoms): 2 s on 4 vCPUs (AMD EPYC).", "phonopy, phonon dispersion from given force constants (14 atoms): 2 s on 4 vCPUs (AMD EPYC).", "Together these used 35 vCPU-hours."]}}